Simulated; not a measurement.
{"material": "amorphous Al₇₄Ge₁₄Si₁₂ oxide", "family": "silicate glasses and oxynitrides", "design": {"base": "Al", "second": "Ge", "second_percent": 14, "third": "Si", "third_percent": 12, "fourth": null, "fourth_percent": 0, "nitrogen": 0}, "nominal_atomic_percent": {"Al": 28.14, "Ge": 5.32, "O": 61.98, "Si": 4.56}, "method": "One cell of this glass, which learned potentials quenched from the melt and DFT then relaxed. One cell's values scatter about the glass's. Springs kept the hot anions from pairing. So fast a quench leaves more disorder than a real glass has, and the composition may really crystallise or unmix. VASP then calculated the cells in r²SCAN+rVV10 at one k-point, without spin. A cell counts as relaxed if no force is over 0.15 eV/Å. A learned potential proposes how the ions follow a strain or a field, and directions in which it slides are pinned. That can leave one cell's modulus a fifth too high. The moduli are Voigt's averages, an upper bound. Neighbours are counted within 1.32 times the cation's usual distance to its three nearest anions, and their means are over the cations. The mean bond length averages each kind of bond's median. The formation energy is from the elements' crystals and molecules, whose runs had their own cutoff and k-meshes, with no correction. The electrons' responses are plain r²SCAN's. The spectrum is of independent electrons on a finer mesh, with the empty bands raised by HSE06's shift. Tauc's line is fitted where α is 30,000 to 200,000 per cm, and no gap is given where it ends well below the cells' lowest transitions. The index is at 633 nm, from ε∞ in a finite field, with that spectrum's dispersion.", "check_against_measurements": {"summary": "Against measurements on dense films and bulk glasses of oxides and oxynitrides, this method's mean error, and its root-mean-square error in a change, were: density 1% low and 5% (45 cases); Young's modulus 18% low and 21% (29 cases); index 1% high and 3% (34 cases); dielectric constant κ 3% low and 37% (76 cases); Tauc gap 13% low and 23% (31 cases, and 1 with no value). Over amorphous materials of all sorts, they were 1% high and 2% for 50 bond lengths, and 1% high and 13% for 53 coordination numbers. No formation energy or thermal conductivity was compared.", "properties": {"density": {"bar": "met", "least_change_taken_as_resolved": "12%"}, "Young's modulus": {"bar": "missed, with an error in a change of 21% (23% among films), against a bar of 11% and 64% for predicting no change", "least_change_taken_as_resolved": "26%"}, "refractive index": {"bar": "missed, with an error in a change of 4.1% among films, against a bar of 3.5% and 19% for predicting no change", "least_change_taken_as_resolved": "7%"}, "dielectric constant κ": {"bar": "missed, with an error in a change of 37% (45% among films), against a bar of 15% and 90% for predicting no change", "least_change_taken_as_resolved": "57%"}, "Tauc gap": {"bar": "missed, with an error in a change of 23%, against a bar of 9% and 39% for predicting no change", "least_change_taken_as_resolved": "26%"}, "mean bond length": {"bar": "missed, with an error in a change of 2.7% among films, against a bar of 2% and 22% for predicting no change", "least_change_taken_as_resolved": "4%"}, "mean coordination number": {"bar": "missed, with an error in a change of 13% (15% among films), against a bar of 10% and 69% for predicting no change", "least_change_taken_as_resolved": "17%"}}}, "atoms_in_the_cell": {"Al": 28, "Ge": 5, "O": 62, "Si": 5}, "density_g_per_cm3": 3.443, "youngs_modulus_gpa": 141.228, "mean_coordination": 4.763, "mean_bond_length_angstrom": 1.813, "formation_energy_ev_per_atom": -2.95, "static_dielectric_constant": 8.856, "refractive_index": 1.692, "tauc_gap_ev": 5.149, "bulk_modulus_gpa": 116.742, "shear_modulus_gpa": 54.387, "electronic_dielectric_constant": 2.821, "hse06_gap_between_levels_at_gamma_ev": 4.899, "failures": [], "structure_from_the_learned_potential": {"cubic_cell_side_angstrom": 10.292, "positions_angstrom": {"Al": [[5.468, 10.085, 3.932], [0.303, 6.651, 6.169], [3.37, 7.616, 3.879], [3.093, 2.776, 10.257], [6.769, 0.014, 6.955], [9.112, 2.417, 7.306], [8.154, 1.882, 1.868], [1.68, 3.337, 3.486], [9.001, 4.098, 4.534], [6.663, 10.191, 1.218], [0.072, 7.06, 0.233], [4.656, 1.682, 7.502], [4.852, 2.424, 2.81], [7.621, 7.882, 9.263], [3.973, 5.202, 2.72], [8.436, 4.972, 9.489], [2.18, 0.493, 9.05], [3.25, 6.303, 6.72], [3.194, 5.791, 9.872], [0.995, 8.84, 4.804], [6.898, 2.418, 9.338], [8.495, 6.837, 4.447], [3.677, 9.063, 6.39], [7.261, 1.985, 4.532], [8.29, 6.053, 1.787], [1.557, 9.579, 1.865], [0.732, 5.918, 3.185], [5.43, 7.757, 1.432]], "Ge": [[6.266, 7.37, 6.401], [4.444, 3.666, 5.489], [5.718, 4.989, 8.027], [5.985, 4.688, 0.92], [2.735, 1.158, 4.921]], "O": [[3.46, 2.266, 6.131], [0.441, 4.424, 4.091], [6.79, 0.365, 5.174], [2.44, 6.057, 3.15], [6.386, 1.338, 2.865], [2.973, 9.087, 8.296], [1.504, 5.687, 7.201], [7.817, 4.404, 0.811], [4.134, 2.233, 1.213], [5.577, 4.125, 2.506], [4.064, 5.696, 8.313], [3.823, 5.258, 5.474], [1.329, 1.964, 4.452], [0.399, 3.2, 7.564], [4.63, 6.893, 2.842], [10.225, 5.973, 1.659], [4.052, 0.978, 3.767], [2.4, 7.519, 5.622], [8.619, 6.8, 0.084], [7.019, 5.983, 8.847], [4.832, 0.052, 6.816], [8.388, 7.714, 2.738], [8.476, 2.682, 3.398], [6.944, 8.559, 7.599], [1.829, 7.102, 9.866], [9.966, 9.574, 3.861], [3.463, 3.607, 3.639], [2.207, 10.002, 5.723], [2.464, 9.638, 0.324], [4.576, 7.578, 6.868], [0.118, 8.618, 1.349], [4.454, 8.828, 4.711], [6.371, 1.374, 8.067], [1.497, 3.374, 1.752], [6.991, 1.493, 0.478], [8.712, 0.482, 7.256], [9.262, 8.577, 8.848], [9.465, 2.32, 0.813], [8.257, 5.369, 3.487], [6.605, 8.771, 0.134], [1.551, 1.839, 10.074], [5.745, 2.934, 4.644], [4.0, 5.008, 0.888], [8.385, 2.878, 5.777], [0.973, 0.848, 2.088], [0.735, 0.184, 8.184], [10.148, 5.322, 9.148], [5.546, 9.323, 2.288], [2.152, 8.783, 3.283], [5.733, 3.83, 9.601], [8.332, 10.266, 1.928], [4.16, 7.529, 0.07], [3.551, 1.64, 8.842], [2.249, 4.281, 9.362], [8.214, 3.334, 8.605], [7.154, 7.803, 5.014], [6.309, 5.622, 6.471], [0.17, 7.126, 4.385], [5.153, 3.483, 7.206], [6.474, 6.351, 1.27], [9.112, 5.742, 5.877], [0.031, 8.485, 6.483]], "Si": [[2.941, 8.367, 9.731], [0.977, 4.488, 8.302], [9.826, 9.566, 7.691], [0.695, 2.095, 1.139], [9.253, 9.072, 2.522]]}}, "structure_relaxed_by_dft": {"cubic_cell_side_angstrom": 10.278, "positions_angstrom": {"Al": [[5.459, 10.06, 3.937], [0.315, 6.645, 6.158], [3.366, 7.589, 3.877], [3.116, 2.77, 10.23], [6.764, 0.014, 6.941], [9.104, 2.413, 7.293], [8.145, 1.885, 1.859], [1.663, 3.333, 3.503], [8.977, 4.103, 4.537], [6.641, 10.191, 1.23], [0.069, 7.058, 0.221], [4.657, 1.681, 7.483], [4.849, 2.409, 2.813], [7.606, 7.877, 9.253], [3.968, 5.184, 2.717], [8.426, 4.98, 9.474], [2.184, 0.5, 9.046], [3.238, 6.288, 6.715], [3.187, 5.78, 9.861], [0.996, 8.821, 4.797], [6.901, 2.418, 9.317], [8.484, 6.84, 4.442], [3.669, 9.052, 6.388], [7.257, 1.979, 4.52], [8.28, 6.049, 1.784], [1.562, 9.573, 1.864], [0.726, 5.91, 3.178], [5.434, 7.748, 1.433]], "Ge": [[6.254, 7.362, 6.394], [4.426, 3.655, 5.467], [5.709, 4.979, 8.012], [5.979, 4.673, 0.923], [2.718, 1.148, 4.913]], "O": [[3.447, 2.251, 6.13], [0.435, 4.428, 4.108], [6.787, 0.357, 5.16], [2.436, 6.037, 3.154], [6.378, 1.325, 2.851], [2.973, 9.083, 8.273], [1.505, 5.675, 7.194], [7.812, 4.395, 0.809], [4.125, 2.228, 1.221], [5.564, 4.112, 2.514], [4.05, 5.683, 8.302], [3.822, 5.259, 5.459], [1.302, 1.961, 4.467], [0.406, 3.187, 7.546], [4.622, 6.876, 2.833], [10.212, 5.976, 1.651], [4.045, 0.966, 3.765], [2.371, 7.497, 5.617], [8.604, 6.788, 0.078], [7.004, 5.981, 8.831], [4.832, 0.052, 6.797], [8.374, 7.711, 2.731], [8.461, 2.692, 3.386], [6.936, 8.552, 7.598], [1.826, 7.097, 9.844], [9.962, 9.568, 3.855], [3.452, 3.587, 3.649], [2.196, 9.976, 5.719], [2.469, 9.631, 0.32], [4.559, 7.564, 6.868], [0.121, 8.619, 1.338], [4.442, 8.801, 4.712], [6.372, 1.38, 8.044], [1.472, 3.393, 1.774], [6.983, 1.495, 0.469], [8.705, 0.486, 7.246], [9.254, 8.566, 8.845], [9.456, 2.305, 0.794], [8.246, 5.37, 3.481], [6.595, 8.763, 0.148], [1.567, 1.848, 10.069], [5.732, 2.91, 4.631], [3.996, 4.993, 0.884], [8.366, 2.876, 5.77], [0.983, 0.856, 2.091], [0.741, 0.189, 8.181], [10.138, 5.319, 9.137], [5.537, 9.303, 2.299], [2.155, 8.761, 3.273], [5.726, 3.819, 9.577], [8.32, 10.261, 1.924], [4.156, 7.514, 0.075], [3.564, 1.634, 8.833], [2.25, 4.266, 9.35], [8.206, 3.345, 8.584], [7.148, 7.81, 5.008], [6.301, 5.612, 6.45], [0.164, 7.122, 4.371], [5.139, 3.475, 7.186], [6.471, 6.34, 1.272], [9.099, 5.746, 5.872], [0.029, 8.476, 6.476]], "Si": [[2.947, 8.36, 9.71], [0.977, 4.476, 8.291], [9.818, 9.557, 7.685], [0.699, 2.106, 1.141], [9.244, 9.069, 2.515]]}}, "run_times": ["melt and quench on the learned potential PET-MAD-S 1.6 (with VASP's single points, to correct its pressure), 6 runs (97 to 100 atoms): 5,281 to 7,344 s each on 4 vCPUs (AMD EPYC).", "r²SCAN+rVV10 relaxation in VASP, 6 runs (97 to 100 atoms): 295 to 597 s each on 16 vCPUs (AMD EPYC, Intel Xeon).", "r²SCAN response to a field in VASP, 4 runs (97 to 100 atoms): 605 to 1,453 s each on 16 vCPUs (AMD EPYC, Intel Xeon).", "r²SCAN+rVV10 force constants in VASP, 4 runs (97 to 100 atoms): 597 to 959 s each on 16 vCPUs (AMD EPYC, Intel Xeon).", "r²SCAN+rVV10 elastic constants in VASP, 5 runs (97 to 100 atoms): 965 to 1,771 s each on 16 vCPUs (AMD EPYC, Intel Xeon).", "HSE06 levels in VASP, 4 runs (97 to 100 atoms): 75 to 179 s each on 16 vCPUs (AMD EPYC, Intel Xeon).", "r²SCAN optical spectrum in VASP, 4 runs (97 to 100 atoms): 336 to 679 s each on 16 vCPUs (AMD EPYC, Intel Xeon).", "r²SCAN+rVV10 elastic constants in VASP, with no result: 1,125 s on 16 vCPUs (Intel Xeon)."]}